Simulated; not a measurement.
{"formula": "Ga2O3", "space_group": "R-3c", "property": "a dopant's or impurity's charge states, levels and formation energy", "of": {"defect": "Sb on Ga's site"}, "series": ["Guests on Ga's site in Ga2O3 (R-3c)", "Sb on Ga's site in different crystals"], "results": {"r²SCAN": {"method": {"name": "r²SCAN supercell at one k-point, searched from several starting structures in PBEsol, corrected for its size, and set against HSE06's band edges, with the energies of the states that are stable or nearly so from a larger supercell of 190 atoms", "program": "VASP 6.6.1 for the supercells and the alignment of the band edges, and our DFT code for the host's permittivities, gap in HSE06 and competing phases, with our own scripts for the search, the relaxations and the size correction", "known_error": "As it's run here, against 16 measured levels of s and p elements on a site (12 in Si or Ge), this method was 0.09 eV off on average, or 7% of the gap (34% at worst), where guessing mid-gap is 31% off. That passed our mark. It gave no value for 2 more. The tests of the method as it's run here weren't blind: the calculation, and our rules for which values count, were refined after results on those cases had been seen, though nothing was fitted to them. Formation energies were checked only for 8 interstitial 3d metals in Si, and were 0.43 eV (16%) from measured ones on average, and mostly too low.", "formation_energies": "They are VASP's, all raised by 0.08 eV, which is our DFT code's difference from it on single points at a charge of +2, each with its own elements. That is because VASP's PAW files here are lighter."}, "values": {"host_band_gap_in_HSE06_eV": 4.64, "stable_charges": null, "transition_levels": [{"charges": "+2/+1", "above_valence_band_eV": null, "below_conduction_band_eV": null}, {"charges": "+1/0", "above_valence_band_eV": null, "below_conduction_band_eV": null}], "formation_energy_with_fermi_level_at_valence_band_top_eV": {"+2": -5.0, "+1": null, "0": 2.77}, "formation_energy_with_fermi_level_in_mid_gap_eV": -0.37, "growth_for_these_energies": {"favours_the_defect": "most", "chemical_potentials_from_elements_at_0_K_eV": {"Sb": 0.0, "Ga": -1.56}, "in_equilibrium_with": ["solid Ga₄Sb₂O₉ (structure by analogy)"]}, "unpaired_electrons": {"+2": 0, "+1": 1, "0": 0}}, "bader_charges": {"method": "Bader's partition of r²SCAN's density in our DFT code, on VASP's structures and spins, in units of e. They are usually much smaller than formal charges.", "by_the_cell's_charge": {"+2": {"guest": 3.09, "atom_that_it_replaces": 2.01, "nearest_neighbours": [{"element": "O", "count": 6, "mean_charge": -1.32, "in_the_perfect_crystal": -1.34}]}, "0": {"guest": 2.05, "atom_that_it_replaces": 2.01, "nearest_neighbours": [{"element": "O", "count": 6, "mean_charge": -1.34, "in_the_perfect_crystal": -1.34}]}}}, "second_code": {"method": "Our DFT code repeated the stable states in r²SCAN as single points on VASP's structures and spins, with its own PAW files and its own energies of the elements. It then searched each for a lower electronic state, with the spin free and the atoms held. The structures, the band edges, any change in a larger supercell and any hydrogen-like estimate are taken from the first calculation, so those aren't checked. For a localised carrier only the closed shell at its structure was repeated, since its energy is taken from that.", "formation_energy_from_the_elements_in_mid_gap": {"VASP_eV": 1.12, "difference_as_percent": 7.1}, "search_by_charge": {"+2": "It found no state more than 0.05 eV lower.", "0": "It found no state more than 0.05 eV lower."}}}, "HSE06": {"method": {"name": "HSE06 supercell at one k-point, with the atoms relaxed from where r²SCAN left them after a search in PBEsol, and corrected for its size, with r²SCAN's changes of energy in a larger supercell of 190 atoms", "program": "Our DFT code, after the semilocal runs in VASP 6.6.1, with our own scripts for the search, the relaxations and the size correction", "known_error": "As it's run here, against 18 measured levels of s and p elements on a site (13 in Si or Ge), this method was 0.08 eV off on average, or 9% of the gap (36% at worst), and mostly too high, where guessing mid-gap is 32% off. That passed our mark. The tests of the method as it's run here weren't blind: the calculation, and our rules for which values count, were refined after results on those cases had been seen, though nothing was fitted to them."}, "values": {"host_band_gap_eV": 4.64, "stable_charges": [2, 0], "further_charges_may_be_stable": true, "transition_levels": [{"charges": "+2/0", "above_valence_band_eV": 3.89, "below_conduction_band_eV": 0.75}]}}, "DD-RSH-CAM": {"method": {"name": "DD-RSH-CAM supercell at one k-point, with the atoms relaxed from where r²SCAN left them after a search in PBEsol, and corrected for its size, with r²SCAN's changes of energy in a larger supercell of 190 atoms", "program": "Our DFT code, after the semilocal runs in VASP 6.6.1, with our own scripts for the search, the relaxations and the size correction", "known_error": "As it's run here, against 16 measured levels of s and p elements on a site (13 in Si or Ge), this method was 0.10 eV off on average, or 10% of the gap (42% at worst), and mostly too high, where guessing mid-gap is 31% off. That passed our mark. It gave no value for 2 more. The tests of the method as it's run here weren't blind: the calculation, and our rules for which values count, were refined after results on those cases had been seen, though nothing was fitted to them."}, "values": {"host_band_gap_eV": 5.89, "stable_charges": [2, 0], "further_charges_may_be_stable": true, "transition_levels": [{"charges": "+2/0", "above_valence_band_eV": 4.89, "below_conduction_band_eV": 1.01}]}}}, "formation_energy_from_the_elements_in_mid_gap": {"about": "The guest comes from its element at 0 K, and any atom that it replaces returns to its own, so no compound limits their chemical potentials. The Fermi level is in the middle of HSE06's gap, and each method has its own lowest charge there. The elements have r²SCAN's structures and magnetic orders in each method, but for weak moments and moves worth under 0.05 eV, and any change that r²SCAN found in a larger supercell is added in each. Unless it's noted otherwise, the r²SCAN and rev-vdW-DF2 values are VASP's, shifted by our DFT code's difference from it on single points in r²SCAN. The HSE06 value comes from the same code and supercells as its levels, with no dispersion forces. The rev-vdW-DF2 value comes from single points in VASP on r²SCAN's structures and spins, at each charge within 0.5 eV of the lowest in r²SCAN. HSE06's and rev-vdW-DF2's formation energies haven't been checked against measurements.", "r²SCAN": {"program": "VASP, shifted towards our DFT code", "charge": 2}, "HSE06": {"program": "our DFT code", "charge": 2, "energy_eV": 1.23, "by_charge_with_fermi_level_at_valence_band_top_eV": {"+2": -3.4, "0": 4.38}}, "rev-vdW-DF2": {"program": "VASP, shifted towards our DFT code", "charge": 2, "energy_eV": 1.35}}, "explaining_quantities": {"about": "These are for the first supercell, and the charges that came out stable, except those whose energy is only an estimate. Each functional relaxes from the last one's structure, and stops once it's predicted to gain under 8 meV more (16 in r²SCAN, after its first step), so distances may be a few hundredths of an Å off its own minimum, or still the last one's. One k-point can split bonds that should be equal, by as much as 6% for a soft centre in a narrow gap, and so a splitting of that size doesn't show a real distortion. A guest's move off its site may be false too. Orbitals are Kohn–Sham ones at the supercell's one k-point, which misses the band edges, and count from that functional's own valence-band top with no correction for the cell's charge, so they aren't transition levels. The nearest atoms needn't all be bonded.", "host_band_edges_on_r²SCAN's_structure_with_the_mean_potentials_aligned": {"r²SCAN": {"valence_band_top_eV": 0.0, "conduction_band_bottom_eV": 3.54}, "HSE06": {"valence_band_top_eV": -0.8, "conduction_band_bottom_eV": 3.83}}, "host_static_permittivity_in_r²SCAN_principal_values": [12.3, 12.3, 18.1], "r²SCAN": {"moments_and_shares": "within VASP's atomic spheres", "nearest_atoms_of_the_replaced_atom_Å": {"O": [1.93, 1.93, 1.93, 2.07, 2.07, 2.07]}, "by_charge": {"+2": {"is_settled": false, "nearest_atoms_Å": {"O": [1.95, 1.95, 1.95, 2.01, 2.01, 2.01]}, "guest_off_its_site_Å": 0.09, "largest_move_of_a_host_atom_Å": 0.17, "the_cell's_moment_μB": 0, "highest_filled_orbital": {"eV": -0.18, "percent_on_the_guest": 0}, "lowest_empty_orbital": {"eV": 4.26, "percent_on_the_guest": 15}}, "+1": {"is_settled": false, "nearest_atoms_Å": {"O": [2.07, 2.07, 2.07, 2.12, 2.12, 2.13]}, "guest_off_its_site_Å": 0.04, "largest_move_of_a_host_atom_Å": 0.18, "percent_of_the_trapped_carrier_on_the_guest": 30}, "0": {"is_settled": false, "nearest_atoms_Å": {"O": [2.15, 2.16, 2.16, 2.26, 2.26, 2.27]}, "guest_off_its_site_Å": 0.2, "largest_move_of_a_host_atom_Å": 0.33, "the_cell's_moment_μB": 0, "highest_filled_orbital": {"eV": 2.58, "percent_on_the_guest": 28}, "lowest_empty_orbital": {"eV": 4.85, "percent_on_the_guest": 2}}}}, "HSE06": {"moments_and_shares": "Hirshfeld's and Voronoi's, in our DFT code", "nearest_atoms_of_the_replaced_atom_Å": {"O": [1.93, 1.93, 1.93, 2.07, 2.07, 2.07]}, "by_charge": {"+2": {"nearest_atoms_Å": {"O": [1.94, 1.94, 1.94, 2.01, 2.01, 2.01]}, "guest_off_its_site_Å": 0.08, "largest_move_of_a_host_atom_Å": 0.19, "the_cell's_moment_μB": 0, "highest_filled_orbital": {"eV": -0.2, "percent_on_the_guest": 0}, "lowest_empty_orbital": {"eV": 5.43, "percent_on_the_guest": 10}}, "0": {"nearest_atoms_Å": {"O": [2.15, 2.16, 2.16, 2.25, 2.25, 2.25]}, "guest_off_its_site_Å": 0.19, "largest_move_of_a_host_atom_Å": 0.32, "the_cell's_moment_μB": 0, "highest_filled_orbital": {"eV": 2.9, "percent_on_the_guest": 28}, "lowest_empty_orbital": {"eV": 5.97, "percent_on_the_guest": 2}}}}, "DD-RSH-CAM": {"moments_and_shares": "Hirshfeld's and Voronoi's, in our DFT code", "nearest_atoms_of_the_replaced_atom_Å": {"O": [1.93, 1.93, 1.93, 2.07, 2.07, 2.07]}, "by_charge": {"+2": {"nearest_atoms_Å": {"O": [1.94, 1.93, 1.94, 2.0, 2.0, 2.0]}, "guest_off_its_site_Å": 0.09, "largest_move_of_a_host_atom_Å": 0.19, "the_cell's_moment_μB": 0, "highest_filled_orbital": {"eV": -0.21, "percent_on_the_guest": 0}, "lowest_empty_orbital": {"eV": 6.81, "percent_on_the_guest": 7}}, "0": {"nearest_atoms_Å": {"O": [2.17, 2.17, 2.17, 2.23, 2.23, 2.23]}, "guest_off_its_site_Å": 0.17, "largest_move_of_a_host_atom_Å": 0.32, "the_cell's_moment_μB": 0, "highest_filled_orbital": {"eV": 3.25, "percent_on_the_guest": 30}, "lowest_empty_orbital": {"eV": 7.3, "percent_on_the_guest": 2}}}}}, "structure": {"host": {"relaxed_in": "r²SCAN", "relaxed_by": "our DFT code", "cell": {"a": 4.986, "c": 13.444}, "sites": [["Ga", "12c", 0, 0, 0.1446], ["O", "18e", 0.3036, 0, 0.25]], "starting_structure": "a measured one from the Crystallography Open Database"}, "defect_in_r²SCAN": {"supercell_vectors_Å": [[-4.986, -8.635, 0.0], [-9.971, 0.0, 0.0], [-4.986, -2.878, -8.962]], "the_16_nearest_atoms_from_the_guest_by_charge_Å": {"+2, not settled": [["O", 0.79, -1.54, -0.9], ["O", 0.95, 1.45, -0.9], ["O", -1.73, 0.09, -0.9], ["O", -0.78, 1.29, 1.32], ["O", 1.51, 0.03, 1.32], ["O", -0.73, -1.33, 1.32], ["Ga", 0.0, 0.0, 2.92], ["Ga", -2.58, 1.49, 0.51], ["Ga", 0.0, -2.99, 0.51], ["Ga", 2.59, 1.49, 0.51], ["O", -1.74, 2.73, -0.91], ["O", -1.49, -2.88, -0.91], ["O", 3.24, 0.15, -0.91], ["Ga", -0.03, 2.92, -1.78], ["Ga", -2.51, -1.49, -1.78], ["Ga", 2.54, -1.43, -1.78]], "+1, not settled": [["O", 1.06, 1.6, -0.77], ["O", 0.86, -1.71, -0.77], ["O", -1.91, 0.12, -0.77], ["O", -0.8, 1.3, 1.47], ["O", 1.53, 0.04, 1.47], ["O", -0.73, -1.35, 1.47], ["Ga", 0.0, 0.0, 2.96], ["Ga", -2.58, 1.47, 0.65], ["Ga", 2.57, 1.5, 0.65], ["Ga", 0.01, -2.97, 0.65], ["O", -1.49, -2.87, -0.77], ["O", 3.23, 0.14, -0.77], ["O", -1.74, 2.73, -0.77], ["Ga", -0.02, 2.94, -1.64], ["Ga", -2.53, -1.49, -1.64], ["Ga", 2.56, -1.45, -1.64]], "0, not settled": [["O", 1.13, 1.72, -0.62], ["O", -2.06, 0.12, -0.62], ["O", 0.92, -1.85, -0.62], ["O", -0.81, 1.32, 1.64], ["O", -0.75, -1.37, 1.64], ["O", 1.55, 0.04, 1.65], ["Ga", 0.0, 0.0, 3.03], ["Ga", 2.55, 1.49, 0.81], ["Ga", 0.02, -2.95, 0.81], ["Ga", -2.57, 1.46, 0.81], ["O", 3.23, 0.14, -0.61], ["O", -1.5, -2.87, -0.61], ["O", -1.73, 2.73, -0.62], ["Ga", 2.56, -1.47, -1.47], ["Ga", -2.55, -1.49, -1.47], ["Ga", -0.01, 2.95, -1.47]]}}}, "notes": {"on all the methods": ["Charges from +2 to 0 were calculated, in a supercell of 80 atoms whose images lie 10.0 Å apart. There, at one mean-value k-point, away from Γ, VASP relaxed 21 defect structures with PBEsol, and then, with r²SCAN, the best at each charge that the defect held. A relaxation stops, often at its first step in the second functional, once it is predicted to gain under 4 meV more in the first or 8 meV in the second (16 after its first step), and that gain is counted. One that runs out of steps may have up to 50 meV left. The size correction (after Kumagai and Oba) uses a static permittivity of 12.3 to 18.1 by axis. Of the structures in PBEsol, 8 began from random distortions, at charges of +2 and 0. Where PBEsol left other forms near the best there, the lowest few were relaxed in r²SCAN too. That stage found no clearly lower state that is counted.", "No run was made at a negative charge, since the search stops where PBEsol shows no level of the defect's own for more electrons, so such a state isn't ruled out.", "Only the nearest neighbours are listed, so longer bonds may be left out.", "Every value leaves out spin–orbit coupling, which in r²SCAN hardly changes the host's gap.", "The host was relaxed with its symmetry kept. On a coarser k-mesh that both codes took, VASP's gap with the supercell's PAW files differs from our DFT code's in HSE06 by −0.019 eV (−0.4%), and in DD-RSH-CAM by −0.041 eV (−0.7%). The conduction-band bottom is set by our DFT code's gap, so depths below it from VASP's cells would change by as much against VASP's own.", "DD-RSH-CAM's share of exact exchange comes from the electronic permittivity in r²SCAN, and wasn't made self-consistent. Fitted to the screening in the random-phase approximation on r²SCAN's bands, its inverse range is 1.53 Å⁻¹.", "The search can still miss a lower structure. In 91 settled defects of a random sample, twelve further random starting structures at each charge that they held lowered the least energy at some Fermi level by over 0.1 eV in 11, in r²SCAN's first supercell. The median of those falls was 0.4 eV (17% of the gap), and the largest 1.9 eV. Counting unstable charges too, 27 of 424 states fell by over 0.1 eV. This record's values include no such further random structures.", "To scale any error here, 0.1 eV is 2.2% of this crystal's gap in HSE06. The tests and other runs of ours that the methods' notes cite mostly used earlier builds of the programs."], "on r²SCAN": ["Aligned by the mean electrostatic potential, HSE06's valence-band top lies 0.80 eV below r²SCAN's, and its conduction-band bottom 0.29 eV above r²SCAN's, whose gap is 3.54 eV with the supercell's settings. Unless it is said below, a deep level stays put while those edges move, so its depth changes by that edge's shift.", "With r²SCAN, VASP also relaxed the states that are stable or nearly so in a larger supercell, of 190 atoms whose images lie 13.3 Å apart, and corrected them likewise. That changed their energies by +0.01 eV at +2, −0.01 eV at +1 with the electron trapped and −0.13 eV at 0. The results include those changes, while the structures and the relaxation that follows a capture are the first cell's. Any other charge takes the change of the nearest one that was repeated without a trapped carrier. Counting from the valence-band top, the first cell alone gave (+2/+1) at 3.62 eV; (+1/0) unsettled at 4.30 eV. Not all of that is settled.", "The charges' crossing (+2/0) lies 3.89 eV above the valence-band top.", "At a charge of +2, it has 6 O at 1.95 to 2.01 Å, where Ga had 6 O at 1.93 to 2.07 Å. At a charge of 0, it has 6 O at 2.15 to 2.27 Å, where Ga had 6 O at 1.93 to 2.07 Å. At a charge of +1 the defect has the localised electron. 30% of its orbital is on one Sb, with 40% in all on three O nearby. The Sb's 6 bonds to O, of 1.95 to 2.01 Å, lengthen by 0.11 Å.", "The following capture's numbers are only for information, and aren't settled, since the energy of one of its two charges isn't. At a charge of +1 the defect can capture a hole from the valence-band top, which frees 3.60 eV. The atoms then move, by 2.3 amu^½ Å in mass-weighted distance, and give 1.50 eV to phonons, so the emission peaks at 2.10 eV. Of that relaxation, 0.40 eV is the correction for the cell's size, mostly for the ions' polarisation beyond it. The motion and its forces are only those within the cell. By the forces that set off that motion, the phonons' mean energy is 66 meV, and so the Huang–Rhys factor is 23. That makes the band 0.74 eV wide at half its height in the cold, and 0.80 eV at 300 K. The two states' parabolas cross 0.73 eV up, which is the classical barrier to capture without light. Any error in HSE06's gap passes into these energies.", "At a charge of +1 the electron is loosely trapped. In our tests such ones came out up to 1.1 eV deeper than in HSE06, so that charge's energy and levels aren't settled.", "These numbers aren't settled, and are only for information. The charges that came out stable are +2, +1 and 0. With the Fermi level at the valence-band top, the formation energy came out at −1.41 eV at a charge of +1. A localised carrier's energy is from an orbital of the distorted cell without it, and moves with its band edge from r²SCAN to HSE06. Counted from the valence-band top, the runs put the level (+2/+1) at 3.60 eV and the level (+1/0) at 4.18 eV.", "O₂ is taken as no richer than at 1000 K and 1 bar, and all else is at 0 K. With the Fermi level less than 2.50 eV above the valence-band top its energy is below zero, so it would form until it had pushed the Fermi level back.", "HSE06 often makes so wide a gap too narrow, by a few tenths of an eV or, in the widest, by over 2 eV, so levels may lie further from one edge or both than is given, and one just inside the true gap may be missed. The edges' error also passes into the formation energies of charged states, and of those with a shallow or localised carrier.", "The chemical potentials rest on energies at 0 K in r²SCAN, by our DFT code, of the elements, the host and any competing phases, each relaxed within its symmetry and searched for lower magnetic states in small cells. Those phases were picked from lists of known and predicted crystals by earlier calculations and learned potentials' estimates, so one may have been missed. Unmeasured cells that seem to be only the host with a little of the guest weren't counted.", "The formation energy depends only on the difference between the two chemical potentials, and other pairs may give the same.", "The potentials depend on a compound of which our lists have no measured structure. If it isn't really so stable, the defect would usually cost less."], "on HSE06": ["Our DFT code then relaxed the perfect cell and four of the defect's structures in HSE06, on the same lattice. The perfect cell's atoms hardly moved. The valence-band top and the gap of 4.64 eV are HSE06's by our DFT code for the crystal's own cell, whose atoms were relaxed likewise, but on a k-mesh and with its symmetry kept. That hardly changed the gap.", "At each structure's end our DFT code searched for a lower electronic state, with the net spin free. The atoms were held in that search, so it can miss a state that is lower only once they have moved. For the states that count it found none more than 0.03 eV lower.", "With r²SCAN, VASP also relaxed the states that are stable or nearly so in a larger supercell, of 190 atoms whose images lie 13.3 Å apart, and corrected them likewise. That changed their energies by +0.01 eV at +2, −0.01 eV at +1 and −0.13 eV at 0. HSE06 wasn't run in that cell, and its energies at those charges are given the same changes. Any other charge takes the change of the nearest one that was repeated without a trapped carrier. Where its own electron is spread and not trapped, that state takes the change of the one without it.", "As the Fermi level rises through the gap, the defect's charge goes from +2 to 0. (+2/0) lies 3.89 eV above the valence-band top and 0.75 eV below the conduction-band bottom. It takes more than one electron at once (negative U), and there the charge +1 lies 0.31 eV higher. No negative state was found to be stable in the gap.", "Counting from the valence-band top, the study from r²SCAN's energies, in the same gap, has (+2/+1) at 3.60 eV; (+1/0) unsettled at 4.18 eV. That study's energy at a charge of +1 isn't plain r²SCAN's, whose self-interaction tends to spread a carrier. The trapped electron's energy is taken from its orbital, as calculated in the same structure without that carrier. Not all of that study's levels are settled.", "At a charge of +2, it has 6 O at 1.94 to 2.01 Å, where Ga had 6 O at 1.93 to 2.07 Å. At a charge of 0, it has 6 O at 2.15 to 2.25 Å, where Ga had 6 O at 1.93 to 2.07 Å.", "The defect's own relaxation in HSE06 gained 0.02 eV at +2, 0.01 eV at +1 and 0.01 eV at 0. With self-interaction taken out, the study in r²SCAN traps an electron 1.04 eV from the conduction-band bottom, at a charge of +1. Methods can differ by half an eV or more on such a carrier, even on one structure.", "The following capture's numbers are only for information, and aren't settled, since one of its two states isn't counted as stable. At a charge of 0 the defect can capture a hole from the valence-band top, which frees 3.58 eV. The atoms then move, by 2.2 amu^½ Å in mass-weighted distance, and give 1.20 eV to phonons, so the emission peaks at 2.38 eV. Of that relaxation, 0.37 eV is the correction for the cell's size, mostly for the ions' polarisation beyond it. The motion and its forces are only those within the cell. By the forces that set off that motion, the phonons' mean energy is 66 meV, and so the Huang–Rhys factor is 18. That makes the band 0.66 eV wide at half its height in the cold, and 0.72 eV at 300 K. The two states' parabolas cross 1.2 eV up, which is the classical barrier to capture without light. Any error in HSE06's gap passes into these energies. This capture is at the level (+1/0), 3.58 eV above the valence-band top and 1.06 eV below the conduction-band bottom. That isn't among the levels above, since the state at a charge of +1 misses being stable by 0.31 eV where it comes nearest. In that state, with one unpaired electron and 72% of the atoms' spin on one Sb and three O, it has 6 O at 2.06 to 2.12 Å, where Ga had 6 O at 1.93 to 2.07 Å.", "HSE06 often makes so wide a gap too narrow, by a few tenths of an eV or, in the widest, by over 2 eV, so levels may lie further from one edge or both than is given, and one just inside the true gap may be missed."], "on DD-RSH-CAM": ["Our DFT code then relaxed the perfect cell and four of the defect's structures in DD-RSH-CAM, on the same lattice. The perfect cell's atoms moved by up to 0.01 Å, which gained 0.00 eV, and the defect's structures were given the same moves beforehand. The valence-band top and the gap of 5.89 eV are DD-RSH-CAM's by our DFT code for the crystal's own cell, whose atoms were relaxed likewise, but on a k-mesh and with its symmetry kept. That hardly changed the gap. DD-RSH-CAM's share of exact exchange falls from 100% at short range to 25% at long range, which is the inverse of the crystal's electronic permittivity, and is half way between at 0.3 Å.", "At each structure's end our DFT code searched for a lower electronic state, with the net spin free. The atoms were held in that search, so it can miss a state that is lower only once they have moved. For the states that count it found none more than 0.03 eV lower.", "With r²SCAN, VASP also relaxed the states that are stable or nearly so in a larger supercell, of 190 atoms whose images lie 13.3 Å apart, and corrected them likewise. That changed their energies by +0.01 eV at +2, −0.01 eV at +1 and −0.13 eV at 0. DD-RSH-CAM wasn't run in that cell, and its energies at those charges are given the same changes. Any other charge takes the change of the nearest one that was repeated without a trapped carrier. Where its own electron is spread and not trapped, that state takes the change of the one without it.", "As the Fermi level rises through the gap, the defect's charge goes from +2 to 0. (+2/0) lies 4.89 eV above the valence-band top and 1.01 eV below the conduction-band bottom. It takes more than one electron at once (negative U), and there the charge +1 lies 0.35 eV higher. No negative state was found to be stable in the gap.", "Counting from the valence-band top, the study from r²SCAN's energies, in HSE06's gap of 4.6 eV, has (+2/+1) at 3.60 eV; (+1/0) unsettled at 4.18 eV. That puts (+2/+1) 1.04 eV below HSE06's conduction-band bottom. That study's energy at a charge of +1 isn't plain r²SCAN's, whose self-interaction tends to spread a carrier. The trapped electron's energy is taken from its orbital, as calculated in the same structure without that carrier. Not all of that study's levels are settled.", "At a charge of +2, it has 6 O at 1.93 to 2.00 Å, where Ga had 6 O at 1.93 to 2.07 Å. At a charge of 0, it has 6 O at 2.17 to 2.23 Å, where Ga had 6 O at 1.93 to 2.07 Å.", "The defect's own relaxation in DD-RSH-CAM gained 0.04 eV at +2, 0.02 eV at +1 and 0.03 eV at 0. With self-interaction taken out, the study in r²SCAN traps an electron 1.04 eV from the conduction-band bottom, at a charge of +1. Methods can differ by half an eV or more on such a carrier, even on one structure.", "The following capture's numbers are only for information, and aren't settled, since one of its two states isn't counted as stable. At a charge of 0 the defect can capture a hole from the valence-band top, which frees 4.54 eV. The atoms then move, by 2.1 amu^½ Å in mass-weighted distance, and give 1.29 eV to phonons, so the emission peaks at 3.25 eV. Of that relaxation, 0.38 eV is the correction for the cell's size, mostly for the ions' polarisation beyond it. The motion and its forces are only those within the cell. By the forces that set off that motion, the phonons' mean energy is 67 meV, and so the Huang–Rhys factor is 19. That makes the band 0.69 eV wide at half its height in the cold, and 0.75 eV at 300 K. The two states' parabolas cross 2.1 eV up, which is the classical barrier to capture without light. Any error in DD-RSH-CAM's gap passes into these energies. This capture is at the level (+1/0), 4.54 eV above the valence-band top and 1.35 eV below the conduction-band bottom. That isn't among the levels above, since the state at a charge of +1 misses being stable by 0.35 eV where it comes nearest. In that state, with one unpaired electron and 74% of the atoms' spin on one Sb and three O, it has 6 O at 2.06 to 2.11 Å, where Ga had 6 O at 1.93 to 2.07 Å.", "In our tests on oxides of Zn, Cd or main-group metals, DD-RSH-CAM's gap was usually wider than the measured one, in nine of them by 0.7 eV on average. So this gap may be too wide, and levels may lie nearer one edge or both than is given."]}, "run_times": ["HSE06 single point, with a search for lower states, in our DFT code (80 atoms): 212 s on 8 vCPUs (AMD EPYC).", "HSE06 relaxation, with a search for lower states, in our DFT code (80 atoms): 111 s on 8 vCPUs (AMD EPYC).", "HSE06 band edges of the host in our DFT code (10 atoms): 11 s on 16 vCPUs (AMD EPYC).", "HSE06 relaxation of the host's own cell in our DFT code (10 atoms): 19 s on 8 vCPUs (AMD EPYC).", "HSE06 relaxation, with a search for lower states, in our DFT code, 4 runs (80 atoms): 16 to 21 s each on one H200.", "DD-RSH-CAM single point, with a search for lower states, in our DFT code (80 atoms): 341 s on 8 vCPUs (AMD EPYC).", "DD-RSH-CAM relaxation, with a search for lower states, in our DFT code (80 atoms): 235 s on 8 vCPUs (AMD EPYC).", "DD-RSH-CAM band edges of the host in our DFT code (10 atoms): 16 s on 16 vCPUs (AMD EPYC).", "DD-RSH-CAM relaxation of the host's own cell in our DFT code (10 atoms): 51 s on 8 vCPUs (AMD EPYC).", "DD-RSH-CAM band edges of the host in our DFT code (10 atoms): 34 s on 8 vCPUs (AMD EPYC).", "DD-RSH-CAM relaxation, with a search for lower states, in our DFT code, 4 runs (80 atoms): 22 to 34 s each on one H200.", "HSE06 single point, with a search for lower states, in our DFT code (80 atoms): 15 s on one H200.", "DD-RSH-CAM single point, with a search for lower states, in our DFT code (80 atoms): 18 s on one H200.", "HSE06 single point of a reference in our DFT code, 2 runs (2 to 4 atoms): 36 to 37 s each on 8 vCPUs (AMD EPYC).", "r²SCAN single point, with a search for lower states, in our DFT code, 4 runs (80 atoms): 33 to 89 s each on 8 vCPUs (AMD EPYC, Intel Xeon).", "r²SCAN single point of a reference in our DFT code, 2 runs (2 to 4 atoms): 4 to 5 s each on 8 vCPUs (AMD EPYC)."]}